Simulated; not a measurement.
{"formula": "LaYNi4Sn2", "space_group": "P-6m2", "property": "Bader charges", "method": {"name": "r²SCAN, with Bader's analysis of the density", "program": "our DFT code", "known_error": "In our tests on over 100 crystals, our DFT code's and VASP's mean charges of an element differed by 0.01 e in the median, and by about 0.3 e at most, in perchlorates, where our DFT code's match a calculation with all the electrons."}, "notes": ["A Bader charge is not an oxidation state: in a salt it's usually smaller, and in an alloy it also counts how the atoms share the space.", "Our own script averages the atoms' charges, and gives any maximum of the density on a bond between two like atoms of a non-metal or metalloid to those atoms.", "Electrons between the atoms, as in an electride, count as an atom's unless the density has a maximum there.", "The values leave out spin–orbit coupling."], "values": {"mean_charges_e": {"La": 1.44, "Y": 1.69, "Ni": -0.68, "Sn": -0.22}, "mean_basin_volumes_Å3": {"La": 22.4, "Y": 15.3, "Ni": 16.8, "Sn": 23.0}}, "structure": {"cell": {"a": 4.349, "c": 9.207}, "sites": [["La", "1a", 0, 0, 0], ["Y", "1d", "1/3", "2/3", 0.5], ["Ni", "2g", 0, 0, 0.3237], ["Ni", "2h", "1/3", "2/3", 0.1996], ["Sn", "2i", "2/3", "1/3", 0.263]], "relaxed_in": "r²SCAN", "starting_structure": "a calculated one from the Open Quantum Materials Database"}, "ground_state": {"method": "r²SCAN", "program": "our DFT code", "energy_above_hull_meV_per_atom": 71, "magnetic_order": "none"}, "run_times": {"this_property": ["Our DFT code, r²SCAN single point with Bader charges (8 atoms, 864 k-points): 48 s on 4 vCPUs (AMD EPYC)."]}}